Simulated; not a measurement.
{"material": "amorphous In₇₄Sn₂₀Si₆ oxide", "family": "amorphous oxide semiconductors", "design": {"base": "In", "second": "Si", "second_percent": 6, "third": "Sn", "third_percent": 20, "fourth": null, "fourth_percent": 0}, "nominal_atomic_percent": {"In": 28.14, "O": 61.98, "Si": 2.28, "Sn": 7.6}, "method": "One cell of this glass, which learned potentials quenched from the melt and DFT then relaxed. One cell's values scatter about the glass's. Springs kept the hot anions from pairing. So fast a quench leaves more disorder than a real glass has, and the composition may really crystallise or unmix. VASP then calculated the cells in r²SCAN+rVV10 at one k-point, without spin. A cell counts as relaxed if no force is over 0.15 eV/Å. A learned potential proposes how the ions follow a strain or a field, and directions in which it slides are pinned. That can leave one cell's modulus a fifth too high. The moduli are Voigt's averages, an upper bound. Neighbours are counted within 1.32 times the cation's usual distance to its three nearest anions, and their means are over the cations. The mean bond length averages each kind of bond's median. The formation energy is from the elements' crystals and molecules, whose runs had their own cutoff and k-meshes, with no correction. The electrons' responses are plain r²SCAN's. ε∞ is from our DFT code, by perturbation theory on a 3×3×3 mesh, with the cells as VASP had relaxed them. The ions' part of κ is VASP's, with Born charges from a finite field at one k-point. The spectrum is VASP's, of independent electrons on a 3×3×3 mesh, with the empty bands raised by HSE06's shift. Tauc's line is fitted where α is 30,000 to 200,000 per cm, and no gap is given where it ends well below the cells' lowest transitions. The index is at 633 nm, from our DFT code's ε∞, with that spectrum's dispersion.", "check_against_measurements": {"summary": "Against measurements on dense films and bulk glasses of oxides and oxynitrides, this method's mean error, and its root-mean-square error in a change, were: density 1% low and 5% (45 cases); Young's modulus 18% low and 21% (29 cases); index 1% high and 3% (34 cases); dielectric constant κ 3% low and 37% (76 cases); Tauc gap 13% low and 23% (31 cases, and 1 with no value). Over amorphous materials of all sorts, they were 1% high and 2% for 50 bond lengths, and 1% high and 13% for 53 coordination numbers. No formation energy or thermal conductivity was compared. Those cases had ε∞ from VASP's finite field at one k-point, so the index and κ with our DFT code's ε∞ haven't been compared with measurements.", "properties": {"density": {"bar": "met", "least_change_taken_as_resolved": "12%"}, "Young's modulus": {"bar": "missed, with an error in a change of 21% (23% among films), against a bar of 11% and 64% for predicting no change", "least_change_taken_as_resolved": "26%"}, "refractive index": {"bar": "missed, with an error in a change of 4.1% among films, against a bar of 3.5% and 19% for predicting no change", "least_change_taken_as_resolved": "7%"}, "dielectric constant κ": {"bar": "missed, with an error in a change of 37% (45% among films), against a bar of 15% and 90% for predicting no change", "least_change_taken_as_resolved": "57%"}, "mean bond length": {"bar": "missed, with an error in a change of 2.7% among films, against a bar of 2% and 22% for predicting no change", "least_change_taken_as_resolved": "4%"}, "mean coordination number": {"bar": "missed, with an error in a change of 13% (15% among films), against a bar of 10% and 69% for predicting no change", "least_change_taken_as_resolved": "17%"}}}, "atoms_in_the_cell": {"In": 28, "O": 62, "Si": 3, "Sn": 7}, "density_g_per_cm3": 6.781, "youngs_modulus_gpa": 128.33, "mean_coordination": 5.711, "mean_bond_length_angstrom": 2.121, "formation_energy_ev_per_atom": -1.912, "static_dielectric_constant": 15.708, "refractive_index": 2.153, "bulk_modulus_gpa": 120.786, "shear_modulus_gpa": 48.502, "electronic_dielectric_constant": 4.394, "hse06_gap_between_levels_at_gamma_ev": 2.382, "failures": [], "structure_from_the_learned_potential": {"cubic_cell_side_angstrom": 10.801, "positions_angstrom": {"In": [[1.635, 9.413, 1.983], [3.682, 4.549, 2.202], [5.97, 2.825, 0.123], [3.387, 2.942, 5.18], [1.213, 0.29, 9.608], [2.124, 3.379, 9.992], [7.139, 0.037, 1.893], [5.231, 5.579, 8.955], [8.486, 5.4, 6.206], [9.886, 7.358, 9.11], [7.1, 8.11, 3.942], [10.591, 2.394, 6.975], [6.882, 2.986, 3.609], [5.306, 5.484, 5.187], [2.291, 1.677, 2.166], [8.497, 0.503, 9.258], [9.454, 8.821, 1.099], [10.253, 7.302, 4.258], [6.82, 8.723, 9.593], [2.708, 7.105, 4.601], [1.956, 10.336, 5.263], [6.538, 2.842, 7.183], [1.56, 5.115, 7.234], [9.759, 2.615, 1.067], [9.882, 0.814, 4.039], [4.675, 10.623, 3.931], [8.951, 4.182, 9.174], [10.148, 9.77, 6.852]], "O": [[5.421, 7.589, 5.316], [0.449, 6.896, 10.645], [4.119, 6.341, 3.184], [10.562, 5.453, 5.664], [7.172, 1.843, 5.323], [2.911, 9.066, 3.88], [3.087, 1.066, 4.214], [7.991, 10.087, 0.054], [5.144, 9.023, 0.211], [0.863, 7.012, 7.873], [8.346, 2.322, 10.289], [4.664, 2.084, 6.531], [5.626, 9.17, 2.818], [7.256, 4.795, 4.676], [4.857, 3.796, 3.919], [8.413, 9.429, 2.819], [6.123, 10.118, 5.543], [2.222, 3.423, 3.356], [10.32, 0.867, 8.426], [5.795, 7.478, 8.28], [6.917, 3.853, 1.713], [3.589, 10.381, 6.661], [6.578, 6.864, 2.149], [8.283, 7.398, 10.692], [10.577, 3.936, 2.441], [9.142, 6.284, 2.418], [3.435, 10.698, 1.61], [5.528, 10.081, 8.384], [5.934, 4.846, 7.13], [2.344, 1.846, 8.527], [0.962, 2.003, 0.402], [3.41, 0.014, 9.87], [9.487, 4.727, 0.303], [1.19, 9.578, 8.008], [0.519, 8.676, 5.415], [8.603, 3.392, 7.298], [3.03, 7.9, 6.655], [6.846, 4.796, 10.094], [1.483, 3.344, 6.026], [8.655, 1.522, 2.46], [5.885, 1.221, 2.999], [9.914, 2.747, 4.889], [0.809, 0.317, 2.966], [1.117, 5.985, 3.532], [4.492, 6.111, 0.244], [5.394, 2.431, 8.976], [7.436, 0.774, 7.515], [2.946, 8.048, 9.204], [5.703, 0.708, 0.351], [8.908, 9.123, 8.437], [8.697, 10.469, 5.419], [8.472, 7.397, 5.286], [2.812, 7.852, 1.276], [3.777, 2.98, 0.801], [8.747, 6.001, 8.161], [0.354, 9.87, 0.27], [1.918, 5.014, 0.84], [3.151, 5.336, 5.715], [0.129, 8.026, 2.36], [0.354, 3.894, 8.598], [2.996, 5.135, 8.983], [0.333, 0.602, 5.869]], "Si": [[4.42, 10.515, 0.294], [2.008, 8.185, 7.905], [7.329, 0.365, 5.948]], "Sn": [[2.528, 6.618, 10.485], [4.779, 7.63, 1.706], [7.727, 5.64, 1.057], [4.959, 8.795, 6.908], [0.486, 4.09, 4.305], [0.127, 5.799, 1.597], [4.169, 0.942, 8.143]]}}, "structure_relaxed_by_dft": {"cubic_cell_side_angstrom": 10.784, "positions_angstrom": {"In": [[1.631, 9.406, 1.982], [3.697, 4.544, 2.187], [5.965, 2.822, 0.12], [3.388, 2.95, 5.167], [1.206, 0.289, 9.597], [2.12, 3.372, 9.968], [7.121, 0.037, 1.885], [5.22, 5.561, 8.932], [8.469, 5.394, 6.2], [9.871, 7.347, 9.096], [7.098, 8.119, 3.952], [10.579, 2.381, 6.968], [6.894, 2.982, 3.596], [5.306, 5.481, 5.159], [2.291, 1.683, 2.154], [8.473, 0.498, 9.253], [9.436, 8.799, 1.109], [10.239, 7.289, 4.256], [6.806, 8.701, 9.581], [2.689, 7.099, 4.59], [1.952, 10.329, 5.258], [6.529, 2.844, 7.168], [1.554, 5.099, 7.219], [9.748, 2.604, 1.065], [9.848, 0.799, 4.026], [4.665, 10.621, 3.923], [8.935, 4.167, 9.162], [10.128, 9.743, 6.844]], "O": [[5.429, 7.578, 5.315], [0.451, 6.887, 10.632], [4.112, 6.337, 3.188], [10.551, 5.437, 5.661], [7.167, 1.837, 5.306], [2.911, 9.059, 3.871], [3.073, 1.075, 4.209], [7.978, 10.064, 0.068], [5.137, 9.004, 0.214], [0.862, 6.989, 7.869], [8.313, 2.315, 10.285], [4.662, 2.076, 6.51], [5.625, 9.17, 2.814], [7.261, 4.791, 4.656], [4.863, 3.789, 3.904], [8.42, 9.438, 2.841], [6.105, 10.101, 5.538], [2.228, 3.428, 3.341], [10.295, 0.86, 8.421], [5.779, 7.46, 8.267], [6.883, 3.869, 1.709], [3.574, 10.358, 6.662], [6.579, 6.868, 2.152], [8.265, 7.382, 10.677], [10.56, 3.925, 2.438], [9.129, 6.283, 2.413], [3.434, 10.685, 1.609], [5.528, 10.07, 8.375], [5.934, 4.847, 7.103], [2.332, 1.845, 8.497], [0.96, 1.997, 0.392], [3.396, 0.01, 9.851], [9.474, 4.717, 0.306], [1.18, 9.554, 8.005], [0.534, 8.648, 5.419], [8.595, 3.377, 7.283], [3.031, 7.876, 6.642], [6.839, 4.791, 10.066], [1.481, 3.322, 6.015], [8.619, 1.538, 2.458], [5.869, 1.232, 2.984], [9.893, 2.734, 4.872], [0.797, 0.335, 2.947], [1.117, 5.972, 3.525], [4.492, 6.09, 0.262], [5.371, 2.447, 8.958], [7.417, 0.781, 7.51], [2.955, 8.028, 9.188], [5.698, 0.71, 0.332], [8.878, 9.101, 8.422], [8.676, 10.435, 5.421], [8.468, 7.395, 5.297], [2.81, 7.848, 1.272], [3.767, 2.965, 0.791], [8.744, 5.983, 8.15], [0.342, 9.846, 0.264], [1.918, 4.999, 0.836], [3.143, 5.323, 5.708], [0.133, 8.022, 2.37], [0.352, 3.888, 8.595], [2.997, 5.126, 8.965], [0.317, 0.593, 5.859]], "Si": [[4.414, 10.499, 0.287], [2.006, 8.165, 7.892], [7.313, 0.362, 5.943]], "Sn": [[2.529, 6.607, 10.474], [4.775, 7.623, 1.716], [7.71, 5.637, 1.049], [4.95, 8.781, 6.903], [0.489, 4.071, 4.298], [0.131, 5.783, 1.592], [4.16, 0.945, 8.128]]}}, "run_times": ["r²SCAN response to a field in our DFT code, 4 runs (100 atoms): 27 to 36 s each on one H100."]}